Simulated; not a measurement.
{"formula": "Ta4Fe4Si7", "space_group": "I4/mmm", "property": "surface energy and work function", "of": {"face": "(1 0 1)", "termination": "half a plane of Ta2Si2, with 2 Fe at 0.46 Å beneath it as cut"}, "method": {"name": "r²SCAN on a slab", "program": "dft", "known_error": "In our r²SCAN tests on four faces of Fe and Ni, work functions were 0.25 to 1.0 eV too low, and Fe's mean surface energy matched measurement; other magnets' are untested."}, "notes": ["The slab was started in the crystal's magnetic order, and no other was tried at the face.", "The surface stress is rough: in our test on one face of a metal, it went from 0.8 to 1.9 N/m with the mesh and the thickness.", "The moments are sizes, for each element's outermost atoms, however deep those lie. Each is within a sphere whose radius is about 0.4 of its atom's shortest bond, so a change in that bond at the face changes the value by that alone.", "The cut leaves half of one plane on each side, and a face that ends in a whole plane can have very different values.", "The slab is bare and stoichiometric. A learned potential (PET-OMat) chose its cut and starting positions, from which r²SCAN relaxed it. A reconstruction may have been missed, and no other thickness was tried.", "The values leave out spin–orbit coupling.", "The remaining notes are on the crystal's structure and ground state.", "r²SCAN can give a metal moments that are too large, or that the real one lacks, and can choose the wrong order."], "caution": "Some of these results are doubtful; see the notes after them.", "values": {"surface_energy_J_per_m2": 2.43, "work_function_eV": 4.19, "tensile_surface_stress_averaged_over_directions_N_per_m": 3.0, "outer_atoms_move_out_from_slab_middle_A": {"Ta": -0.35, "Si": -0.47}, "moment_within_spheres_of_topmost_atoms_μB": {"Fe": 2.66}, "their_moment_within_spheres_in_the_crystal_μB": {"Fe": 1.58}}, "structure": {"cell": {"a": 12.691, "c": 4.867}, "sites": [["Ta", "8h", 0.3665, 0.3665, 0], ["Ta", "8i", 0.1889, 0, 0], ["Fe", "16k", 0.1494, 0.6494, 0.25], ["Si", "4e", 0, 0, 0.2502], ["Si", "8h", 0.2074, 0.2074, 0], ["Si", "8i", 0.4067, 0, 0], ["Si", "8j", 0.2059, 0.5, 0]], "relaxed_in": "r²SCAN", "starting_structure": "a calculated one from the Materials Project", "slab": {"atoms": 90, "thickness_A": 13.6, "surface_cell": {"a": 9.3, "b": 9.3, "gamma": 86.1}}}, "ground_state": {"method": "r²SCAN", "program": "dft", "energy_above_hull_meV_per_atom": 0, "magnetic_order": "antiferromagnetic"}, "notes_on_the_results": {"notes": ["Relaxing moves Si atoms by up to 1.0 Å, so the values are of a face that has rearranged, and may no longer end as it was cut.", "The cut breaks 16.2 Ta–Si (2.64 to 2.78 Å), 13.9 Fe–Si (2.31 to 2.36 Å), 11.6 Ta–Ta (3.05 to 3.39 Å), 9.3 Ta–Fe (3.02 to 3.05 Å), 4.6 Fe–Fe (2.43 Å) and 2.3 Si–Si (2.37 to 2.44 Å) bonds per nm², for the two new faces together.", "Another cut of this face gives 2.4 J/m², as the mean of its two sides."]}, "run_times": {"this_property": ["The learned potential PET-OMat, first guess at the structure, which DFT may not use (30 atoms): 12 s on 4 vCPUs (AMD EPYC).", "The learned potential PET-OMat, screening and relaxations of candidate slabs, 4 runs: from 54 s (at most 96 atoms, 1 face) to 3.7 min (at most 145 atoms, 3 faces) on 16 vCPUs (AMD EPYC), summing to 8.1 min.", "r²SCAN relaxation in a fixed cell, 6 runs (spin-polarised, cell with vacuum): from 2.0 min (60 atoms, 24 k-points, 6 steps) to 13 min (90 atoms, 16 k-points, 14 steps) on 16 vCPUs (AMD EPYC), summing to 48 min.", "r²SCAN single point, 9 runs (spin-polarised): from 2.5 min (60 atoms, 60 k-points, cell with vacuum) to 11 min (90 atoms, 36 k-points, cell with vacuum) on 16 vCPUs (AMD EPYC), summing to 56 min.", "Together these used 30 vCPU-hours.", "These runs were for 6 cuts of its faces together."]}}